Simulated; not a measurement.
{"formula": "CaLa4Te5", "space_group": "I4/mmm", "property": "electron–phonon coupling and superconductivity", "method": {"name": "Harmonic phonons and their coupling to the electrons by linear response in r²SCAN, without spin–orbit coupling, and then the isotropic Eliashberg equations, with an assumed μ* of 0.13, the conventional value (arXiv:cond-mat/9604124), which we take at the phonons' root mean square energy", "program": "dft", "known_error": "In our tests on 39 superconductors it gave 0.3 to 5.5 times the measured transition temperature, and typically 1.3 times, on 20 its λ was typically 1.5 times the value inferred from experiment, and a few metals that hardly superconduct, or don't, got transitions of up to 12 K."}, "notes": ["The mesh of phonons stands for a supercell 14 Å wide. The electrons' smearing of 0.4 eV, with which the phonons were calculated, can hide a weak charge-density wave. For the sums over the Fermi surface, the phonons and their coupling were interpolated onto a much denser mesh.", "Spin fluctuations are left out, and if they are strong here they would lower the transition, or remove it.", "Our own script gets the gap at 0 K, which is Δ and not 2Δ, from the isotropic transition by Mitrović's fit, the coherence length from that gap, and the penetration depth from λ and the plasma energy, as means over directions for a crystal without defects."], "caution": "Some of these results are doubtful; see the notes after them.", "structure": {"cell": {"a": 4.549, "c": 32.275}, "sites": [["Ca", "2a", 0, 0, 0], ["La", "4e", 0, 0, 0.1985], ["La", "4e", 0, 0, 0.3986], ["Te", "2b", 0, 0, 0.5], ["Te", "4e", 0, 0, 0.0972], ["Te", "4e", 0, 0, 0.2989]], "relaxed_in": "r²SCAN+rVV10", "starting_structure": "a calculated one from the Alexandria database"}, "values": {"electron_phonon_coupling_lambda": 0.43, "lambda_by_the_element_that_moves": {"Ca": 0.02, "La": 0.23, "Te": 0.18}, "three_lowest_branches_share_of_lambda_percent": 21, "most_strongly_coupled_share_of_the_zone_that_gives_half_of_lambda_percent": 45, "superconducting_temperature_K": 0.28, "superconducting_temperature_at_other_mu_star_K": {"0.10": 0.59, "0.16": 0.11}, "superconducting_temperature_anisotropic_K": 0.34, "superconducting_temperature_by_mcmillans_formula_K": 0.32, "superconducting_temperature_by_allen_and_dynes_formula_K": 0.33, "superconducting_gap_meV": 0.043, "london_penetration_depth_nm": 61, "coherence_length_nm": 1900, "sommerfeld_coefficient_with_phonon_enhancement_mJ_per_K2_per_mol_of_formula_units": 21, "states_of_both_spins_at_fermi_level_per_eV_per_atom": 0.61, "plasma_energy_eV": 3.9, "root_mean_square_fermi_speed_1e6_m_per_s": 0.57, "coupling_weighted_logarithmic_mean_phonon_energy_meV": 9.0, "coupling_weighted_root_mean_square_phonon_energy_meV": 10, "lambda_times_mean_square_phonon_energy_meV2": 48, "phonon_energy_below_which_half_of_lambda_lies_meV": 8.8, "highest_phonon_energy_meV": 21}, "ground_state": {"method": "r²SCAN+rVV10", "program": "dft", "energy_above_hull_meV_per_atom": 14, "magnetic_order": "none"}, "notes_on_the_results": {"notes": ["The values aren't for the structure given, but for the one to which it relaxes again in r²SCAN without dispersion forces, where its volume is 1.5% larger.", "The anisotropic transition temperature is from equations that let the gap vary over the Fermi surface, and follow the density of states away from the Fermi level. At a quarter of that temperature, the middle 90% of the states at the Fermi level have gaps of 0.035 to 0.063 meV, a spread of 57% of their mean. With a transition under 1 K, that spread is unsure, and isn't among the values.", "With an eighth of the points on the mesh for the Fermi surface, λ comes out 2% lower, and the transition within 0.1 K. The full mesh's density of states is within 3% of the converged one. The phonons' own mesh wasn't refined. The phonons were calculated directly at none of the wavevectors that would double the primitive cell, so an instability there could be missed."]}, "run_times": {"this_property": ["r²SCAN single point, 2 runs (10 atoms): 6 s (25 k-points) and 35 s (256 k-points) on 4 vCPUs.", "r²SCAN relaxation (10 atoms, 128 k-points, 5 steps): 20 s on 16 vCPUs (Intel Xeon).", "r²SCAN DFPT electron–phonon coupling with its ground state, Boltzmann resistivity and Eliashberg equations (10 atoms, 72 k-points, 9-point q-mesh, 1,944-point fine k- and q-mesh): 24 min on 60 vCPUs (Intel Xeon).", "Together these used 24 vCPU-hours."]}}